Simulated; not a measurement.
{"formula": "HoB2", "space_group": "P6/mmm", "property": "surface energy and work function", "of": {"face": "(1 0 -1 0)", "termination": "half a plane of Ho, with B at 0.95 Å beneath it as cut"}, "method": {"name": "r²SCAN on a slab", "program": "our DFT code", "known_error": "In our r²SCAN tests, work functions were 0.2 eV too low on average and up to 0.7 (37 faces of 16 crystals), and five elements' mean surface energies within 21% of measurement; compounds' are untested."}, "notes": ["The surface stress is rough: in our test on one face of a metal, it went from 0.8 to 1.9 N/m with the mesh and the thickness.", "The cut leaves half of one plane on each side, and a face that ends in a whole plane can have very different values.", "The cut breaks 47.8 Ho–B (2.69 Å), 15.9 Ho–Ho (3.28 Å) and 8.0 B–B (1.89 Å) bonds per nm², for the two new faces together.", "The slab is bare and stoichiometric. A learned potential (PET-OMat) chose its cut and starting positions, from which r²SCAN relaxed it. A reconstruction may have been missed, and no other thickness was tried.", "The remaining notes are on the crystal's structure and ground state.", "Ho is calculated as trivalent, with its 4f electrons held in the core, so their moment and levels are left out. Its PAW file is pslibrary's, regenerated with an added f projector that was set by agreement with VASP."], "values": {"surface_energy_J_per_m2": 2.48, "work_function_eV": 2.49, "tensile_surface_stress_averaged_over_directions_N_per_m": 1.8, "outer_atoms_move_out_from_slab_middle_A": {"Ho": -0.01}}, "structure": {"cell": {"a": 3.278, "c": 3.828}, "sites": [["Ho", "1a", 0, 0, 0], ["B", "2d", "1/3", "2/3", 0.5]], "relaxed_in": "r²SCAN", "starting_structure": "a measured one from the Crystallography Open Database", "slab": {"atoms": 30, "thickness_A": 14.2, "surface_cell": {"a": 3.28, "b": 7.66, "gamma": 90.0}}}, "ground_state": {"method": "r²SCAN", "program": "our DFT code", "energy_above_hull_meV_per_atom": 0, "magnetic_order_without_4f_moments": "none"}, "notes_on_the_results": {"notes": ["Another cut of this face gives 2.62 J/m², as the mean of its two sides."]}, "run_times": {"this_property": ["The learned potential PET-OMat, first guess at the structure, which DFT may not use (3 atoms): 9 s on 4 vCPUs (AMD EPYC).", "The learned potential PET-OMat, screening and relaxations of candidate slabs, 3 runs (at most 112 atoms): from 26 s (1 face) to 1.9 min (12 faces) on 16 vCPUs (AMD EPYC), summing to 2.7 min.", "Our DFT code, r²SCAN relaxation in a fixed cell, 4 runs (cell with vacuum, 5 steps): from 18 s (21 atoms, 121 k-points) to 25 s (15 atoms, 110 k-points) on 16 vCPUs (AMD EPYC), summing to 80 s.", "Our DFT code, r²SCAN single point, 5 runs: from 9 s (6 atoms, 2,890 k-points) to 57 s (21 atoms, 289 k-points, cell with vacuum) on 16 vCPUs, summing to 2.4 min.", "Our DFT code, r²SCAN single point, 3 runs: from 27 s (3 atoms, 5,865 k-points) to 59 s (3 atoms, 8,381 k-points) on 4 vCPUs (AMD EPYC), summing to 2.1 min.", "Together these used 1.9 vCPU-hours.", "These runs were for 4 cuts of its faces together."]}}